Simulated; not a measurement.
{"formula": "Zn2TeO5", "space_group": "C2/c", "property": "relaxed structure and formation energy", "method": {"name": "r²SCAN", "program": "dft", "known_error": "On oxides and halides in our tests, it missed measured formation enthalpies by 0.07 eV per atom and volumes by 1% on average. Its competing phases and elements may have used any of our builds. Put on one zero, their energies agreed within 0.13 meV per atom in nine of ten, but about one magnetic run in fifty ended in another state."}, "notes": ["A learned potential took the relaxation's first steps, and DFT finished it. No distortion of lower symmetry was looked for, except any that an order of spins or orbitals brings, so the crystal may be unstable against one.", "The values with spin–orbit coupling rest on a further run, with no atom moved. All the others leave it out.", "The hull is built from a list of measured and predicted phases of these elements, in the same method. Most of those were relaxed by a learned potential and then loosely by DFT, which in a few left the potential's cell as it was.", "A label such as O1 counts that element's sites, in the structure's order.", "The formation energy is relative to hcp Zn, trigonal Te and O₂ molecules.", "Our list of phases has no other structure of this formula, so none was compared.", "The gap of an oxide of Zn, Cd, In or tetravalent Sn in r²SCAN is often half the real one."], "structure": {"cell": {"a": 10.284, "b": 5.198, "c": 7.172, "beta": 111.28}, "sites": [["Zn", "8f", 0.1408, 0.4835, 0.2378], ["Te", "4a", 0, 0, 0], ["O", "4e", 0, 0.8287, 0.25], ["O", "8f", 0.0823, 0.3157, 0.4611], ["O", "8f", 0.178, 0.1466, 0.1374]], "relaxed_in": "r²SCAN", "before_relaxation": {"source": "a calculated one from the Alexandria database", "space_group": "C2/c", "cell": {"a": 10.417, "b": 5.31, "c": 7.286, "beta": 111.5}, "sites": [["Zn", "8f", 0.1393, 0.4804, 0.232], ["Te", "4a", 0, 0, 0], ["O", "4e", 0, 0.8288, 0.25], ["O", "8f", 0.0802, 0.3161, 0.4598], ["O", "8f", 0.1792, 0.1433, 0.1382]]}}, "values": {"formation_energy_eV_per_atom": -1.371, "energy_above_hull_meV_per_atom": 20, "cohesive_energy_eV_per_atom": 3.8, "band_gap_eV": 1.88, "gap_is_direct": false, "least_direct_gap_eV": 2.01, "density_g_per_cm3": 6.29, "volume_Å3_per_atom": 11.17, "magnetic_order": "none", "formation_energy_with_spin_orbit_eV_per_atom": -1.362, "band_gap_with_spin_orbit_eV": 1.88, "least_direct_gap_with_spin_orbit_eV": 2.01, "dimensions_of_bonding": 3, "is_polar": false, "nearest_neighbours_Å": {"Te–O": 1.9, "Zn–O": 1.94}, "neighbours": {"Zn": "6 O at 1.94 to 2.38 Å [ZnO₆ octahedron, uneven bonds, angles 72 to 109°]", "Te": "6 O (2 at 1.90, 2 at 1.91 and 2 at 2.00 Å) [TeO₆ octahedron, angles 84 to 96°]", "O1": "2 Te at 2.00 Å (127° apart) and 2 Zn at 2.33 Å", "O2": "1 Te at 1.91 Å and 3 Zn (1 at 2.09, 1 at 2.13 and 1 at 2.38 Å)", "O3": "1 Te at 1.90 Å and 2 Zn at 1.94 and 1.98 Å"}, "shortest_distances_of_other_pairs_Å": {"Zn–Zn": 2.96}, "lowest_mixture_of_other_formulas": [{"formula": "Zn3TeO6", "space_group": "C2/c", "share_of_atoms": 0.625, "formation_energy_eV_per_atom": -1.472, "structure_is_by_analogy": true}, {"formula": "ZnTeO4", "space_group": "Pbcn", "share_of_atoms": 0.375, "formation_energy_eV_per_atom": -1.255, "structure_is_by_analogy": true}], "energy_above_that_mixture_meV_per_atom": 20}, "notes_on_the_results": {"notes": ["Through its 6 O, Zn shares a face with 1 Zn, edges with 1 Zn and 2 Te, and corners with 4 Zn (Zn–O–Zn 117 to 120°) and 3 Te. Through its 6 O, Te shares edges with 4 Zn, and corners with 6 Zn and 2 Te (Te–O–Te 127°).", "The relaxed crystal is itself among the listed phases, one from Alexandria.", "No moments survive from a start with parallel spins.", "The band gap is indirect, from the zone-boundary point k = (1, 0, 0) to Γ. The least direct gap lies at Γ. Here k is in the reciprocal axes of the conventional cell."]}, "run_times": {"relaxation_and_ground_state": ["The learned potential PET-MAD, first guess at the structure, which DFT may not use (16 atoms): 11 s on 4 vCPUs (Intel Xeon).", "r²SCAN single point, 2 runs (16 atoms): 8 s (36 k-points) and 16 s (60 k-points, spin-polarised) on 4 vCPUs (AMD EPYC).", "r²SCAN single point (16 atoms, 245 k-points): 8 s on 16 vCPUs (AMD EPYC).", "r²SCAN relaxation (16 atoms, 60 k-points, 7 steps): 7 s on 16 vCPUs (AMD EPYC).", "r²SCAN single point with band energies (16 atoms, 60 k-points, bands at 106 k-points): 10 s on 16 vCPUs (AMD EPYC).", "r²SCAN single point with band energies (16 atoms, 60 k-points, bands at 19 k-points): 10 s on 4 vCPUs (AMD EPYC).", "r²SCAN+SOC single point with band energies (16 atoms, 36 k-points, bands at 12 k-points): 10 s on 16 vCPUs (AMD EPYC).", "Together these used 12 vCPU-minutes."]}}